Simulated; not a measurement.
{"formula": "TiCoBi", "space_group": "F-43m", "property": "dielectric response", "method": {"name": "r²SCAN perturbation theory, at 0 K", "program": "dft", "known_error": "In our tests of r²SCAN on salts of Pb or Bi, without spin–orbit coupling, the static permittivity was typically 17% from the measured one and up to 68% (12 crystals), and the electronic permittivity was typically 26% too low where it was over 10 (6 crystals)."}, "notes": ["The indices and the reflectance, at normal incidence, hold well below the gap and above the vibrations, and the polarisability is by Clausius and Mossotti's relation.", "The listed frequencies are harmonic, at Γ and transverse, with each degenerate set given once. Stability away from Γ wasn't calculated.", "The static permittivity is for a cell that keeps its shape, so it leaves out any part from a piezoelectric strain.", "The remaining notes are on the crystal's structure and ground state.", "r²SCAN puts the magnetic metals Cr, Fe and Co too low in energy beside many of their compounds, so one that has been made can seem unstable, most of all where that element is among its competing phases."], "caution": "Some of these results are doubtful; see the notes after them.", "values": {"static_permittivity": 32.0, "electronic_permittivity": 20.4, "ionic_permittivity": 11.6, "refractive_index": 4.52, "principal_refractive_indices": [4.517, 4.517, 4.517], "birefringence": 0.0, "reflectance_below_the_gap": 0.406, "electronic_polarisability_Å3_per_formula_unit": 11.1, "static_permittivity_tensor": [[32.0, 0, 0], [0, 32.0, 0], [0, 0, 32.0]], "electronic_permittivity_tensor": [[20.4, 0, 0], [0, 20.4, 0], [0, 0, 20.4]], "born_charges_e": [{"site": "Ti", "mean": 3.14}, {"site": "Co", "mean": -5.37}, {"site": "Bi", "mean": 2.23}], "infrared_active_frequencies_cm-1": [205, 239], "permittivity_that_each_adds": [0.25, 11.4], "other_optical_frequencies_cm-1": [], "highest_polar_longitudinal_frequency_cm-1": 299}, "structure": {"cell": {"a": 5.987}, "sites": [["Ti", "4a", 0, 0, 0], ["Co", "4c", 0.25, 0.25, 0.25], ["Bi", "4b", 0.5, 0.5, 0.5]], "relaxed_in": "r²SCAN", "starting_structure": "a calculated one, made by putting other elements into a structure from the Materials Project or the Crystallography Open Database and relaxing it with the learned potential PET-OMat"}, "ground_state": {"method": "r²SCAN", "program": "dft", "energy_above_hull_meV_per_atom": 1, "magnetic_order": "none"}, "notes_on_the_results": {"notes": ["The k-mesh may be coarse for the vibrations. It wasn't refined further, since a small error in their forces would change the static permittivity by under 4%.", "Of the 11.6 that the ions add to the mean permittivity, 11.4 comes from the vibration at 239 cm⁻¹ (kinetic energy 60% Co and 39% Ti). The lowest vibration that adds 0.1 or more is at 205 cm⁻¹ (46% Ti, 33% Bi and 22% Co), and adds 0.25. The polar vibrations' mean frequency, weighted by what each adds and taken over inverse squares, is 238 cm⁻¹.", "The lowest optical vibration's kinetic energy is 46% Ti, 33% Bi and 22% Co, and the highest one's 60% Co and 39% Ti.", "With so narrow a gap the electronic permittivity can be far off.", "The remaining notes are on the crystal's structure and ground state.", "Spin–orbit coupling narrows the gap in r²SCAN little, if at all. In our tests on such compounds of Pb, Bi or Po, that gap was typically 20 to 30% narrower than HSE06's, which may itself be too wide."]}, "run_times": {"this_property": ["r²SCAN DFPT Γ-point phonons, permittivity and Born charges with their ground state (3 atoms, 7×7×7 k-mesh, further k-points of its own for the field's response): 29 s on 4 vCPUs (Intel Xeon)."]}}